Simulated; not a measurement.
{"formula": "Bi2Se3", "space_group": "R-3m", "property": "a dopant's or impurity's charge states, levels and formation energy", "of": {"defect": "interstitial Ti"}, "series": ["Guests between the atoms in Bi2Se3 (R-3m)", "Ti between the atoms in different crystals"], "results": {"r²SCAN+rVV10": {"method": {"name": "r²SCAN+rVV10 supercell at one k-point, searched from several starting structures in PBEsol, corrected for its size, and set against HSE06's band edges, with the energies of the states that are stable or nearly so from a larger supercell of 95 atoms at four k-points", "program": "VASP 6.6.1 for the supercells and the alignment of the band edges, and our DFT code for the host's permittivities, gap in HSE06 and competing phases, with our own scripts for the search, the relaxations and the size correction", "known_error": "As it's run here, against 10 measured levels of interstitials (all in Si or Ge), this method was 0.08 eV off on average, or 7% of the gap (18% at worst), where guessing mid-gap is 27% off. Any that it didn't find in the gap (2) count as at its edge. That passed our mark. For impurities of all sorts it missed our pass mark in Ge, since it lacked over a fifth of the levels and it often mistook the change from one guest to another: 29 levels were 24% of the gap off on average, and mostly too high. The tests of the method as it's run here weren't blind: the calculation, and our rules for which values count, were refined after results on those cases had been seen, though nothing was fitted to them. Formation energies were checked only for 8 interstitial 3d metals in Si, and were 0.43 eV (16%) from measured ones on average, and mostly too low.", "formation_energies": "They are VASP's, all lowered by 0.08 eV, which is our DFT code's difference from it on single points at a charge of +3, each with its own elements. That is because VASP's PAW files here are lighter."}, "values": {"host_band_gap_in_HSE06_eV": 0.81, "stable_charges": [4, 3, 2, 1], "further_charges_may_be_stable": true, "transition_levels": [{"charges": "+4/+3", "above_valence_band_eV": 0.3, "below_conduction_band_eV": 0.51}, {"charges": "+3/+2", "above_valence_band_eV": 0.71, "below_conduction_band_eV": 0.09}, {"charges": "+2/+1", "above_valence_band_eV": null, "below_conduction_band_eV": null}], "formation_energy_with_fermi_level_at_valence_band_top_eV": {"+4": -0.81, "+3": -0.51, "+2": 0.2, "+1": null}, "formation_energy_with_fermi_level_in_mid_gap_eV": 0.7, "growth_for_these_energies": {"favours_the_defect": "most", "chemical_potentials_from_elements_at_0_K_eV": {"Ti": -2.47}, "in_equilibrium_with": ["elemental Bi", "solid TiSe₂ from the Materials Project"]}, "unpaired_electrons": {"+4": 0, "+3": 1, "+2": 2}, "capture_of_a_carrier": {"charge_before": 4, "captures": "electron", "zero_phonon_line_eV": 0.51, "relaxation_energy_eV": 0.11, "mean_phonon_energy_meV": 19, "huang_rhys_factor": 5.7, "classical_barrier_to_nonradiative_capture_eV": 0.36, "emission_peak_if_radiative_eV": 0.4, "emission_width_at_300_K_eV": 0.18}}, "bader_charges": {"method": "Bader's partition of r²SCAN+rVV10's density in our DFT code, on VASP's structures and spins, in units of e. They are usually much smaller than formal charges.", "by_the_cell's_charge": {"+4": {"guest": 1.75, "nearest_neighbours": [{"element": "Se", "count": 6, "mean_charge": -0.75, "in_the_perfect_crystal": -0.66}]}, "+3": {"guest": 1.61, "nearest_neighbours": [{"element": "Se", "count": 6, "mean_charge": -0.77, "in_the_perfect_crystal": -0.66}]}, "+2": {"guest": 1.45, "nearest_neighbours": [{"element": "Bi", "count": 2, "mean_charge": 1.1, "in_the_perfect_crystal": 1.11}, {"element": "Se", "count": 6, "mean_charge": -0.79, "in_the_perfect_crystal": -0.66}]}}}, "second_code": {"method": "Our DFT code repeated the stable states in r²SCAN+rVV10 as single points on VASP's structures and spins, with its own PAW files and its own energies of the elements. It then searched each for a lower electronic state, with the spin free and the atoms held. The structures, the band edges, any change in a larger supercell and any hydrogen-like estimate are taken from the first calculation, so those aren't checked.", "levels_above_valence_band": {"(+4/+3)": {"VASP_eV": 0.3, "dft_eV": 0.28, "difference_as_percent_of_the_gap": -2.2}, "(+3/+2)": {"VASP_eV": 0.71, "dft_eV": 0.73, "difference_as_percent_of_the_gap": 2.0}}, "formation_energy_from_the_elements_in_mid_gap": {"VASP_eV": -1.69, "dft_eV": -1.77, "difference_as_percent": -4.9}, "search_by_charge": {"+4": "It found no state more than 0.05 eV lower.", "+3": "It found no state more than 0.05 eV lower.", "+2": "It found no state more than 0.05 eV lower."}}, "g0w0": {"method": "Our DFT code ran G₀W₀ from r²SCAN, without spin–orbit coupling, on the host's own cell, with a k-mesh of 7×7×3, and on the defect's closed shells, with the supercell's 50 sites and one k-point. A closed shell's quasiparticle gives the level with the atoms held, and our own code corrects that for the cell's size, taking its charge as a point. VASP's energy of the relaxation that follows is added where an electron leaves, and subtracted where one arrives. A level that takes several electrons at once is the mean of its steps. These levels weren't converged in the cell's size or checked against measurements, and a d or f level can depend strongly on the functional from which G₀W₀ starts.", "host's_gap_eV": 0.81, "levels": {"(+4/+3)": {"r²SCAN+rVV10's_level_as_percent_of_HSE06's_gap": 37, "G₀W₀'s_level_above_its_valence_band_eV": 0.36, "as_percent_of_its_gap": 45, "steps": [{"from_charge": 4, "to_charge": 3, "G₀W₀'s_level_with_the_atoms_held_eV": 0.65, "r²SCAN+rVV10's_relaxation_energy_eV": 0.11, "change_in_a_larger_supercell_eV": -0.18}]}}}}, "HSE06": {"method": {"name": "HSE06 supercell at one k-point, with the atoms relaxed from where r²SCAN+rVV10 left them after a search in PBEsol, and corrected for its size, with r²SCAN+rVV10's changes of energy in a larger supercell of 95 atoms at four k-points", "program": "Our DFT code, after the semilocal runs in VASP 6.6.1, with our own scripts for the search, the relaxations and the size correction", "known_error": "As it's run here, against 9 measured levels of interstitials (all in Si or Ge), this method was 0.13 eV off on average, or 12% of the gap (28% at worst), where guessing mid-gap is 26% off. Any that it didn't find in the gap (2) count as at its edge. That missed our pass mark, since it lacked over a fifth of the levels. It gave no value for 1 more. For impurities of all sorts it missed our pass mark in Ge, since it lacked over a fifth of the levels and it often mistook the change from one guest to another: 30 levels were 24% of the gap off on average, and mostly too high. The tests of the method as it's run here weren't blind: the calculation, and our rules for which values count, were refined after results on those cases had been seen, though nothing was fitted to them."}, "values": {"host_band_gap_eV": 0.84, "stable_charges": null, "transition_levels": [{"charges": "+4/+3", "above_valence_band_eV": 0.11, "below_conduction_band_eV": 0.73}, {"charges": "+3/+2", "above_valence_band_eV": 0.8, "below_conduction_band_eV": 0.04}, {"charges": "+2/+1", "above_valence_band_eV": null, "below_conduction_band_eV": null}, {"charges": "+1/0", "above_valence_band_eV": null, "below_conduction_band_eV": null}]}}, "DD-RSH-CAM": {"method": {"name": "DD-RSH-CAM supercell at one k-point, with the atoms relaxed from where r²SCAN+rVV10 left them after a search in PBEsol, and corrected for its size, with r²SCAN+rVV10's changes of energy in a larger supercell of 95 atoms at four k-points", "program": "Our DFT code, after the semilocal runs in VASP 6.6.1, with our own scripts for the search, the relaxations and the size correction", "known_error": "As it's run here, against 9 measured levels of interstitials (all in Si or Ge), this method was 0.23 eV off on average, or 20% of the gap (54% at worst), and mostly too high, where guessing mid-gap is 26% off. Any that it didn't find in the gap (2) count as at its edge. That missed our pass mark, since it lacked over a fifth of the levels. It gave no value for 1 more. For impurities of all sorts it missed our pass mark in Ge, since it lacked over a fifth of the levels and it often mistook the change from one guest to another: 30 levels were 23% of the gap off on average, and mostly too high. The tests of the method as it's run here weren't blind: the calculation, and our rules for which values count, were refined after results on those cases had been seen, though nothing was fitted to them."}, "values": {"host_band_gap_eV": 0.75, "stable_charges": null, "transition_levels": [{"charges": "+3/+2", "above_valence_band_eV": 0.67, "below_conduction_band_eV": 0.08}, {"charges": "+2/+1", "above_valence_band_eV": null, "below_conduction_band_eV": null}, {"charges": "+1/0", "above_valence_band_eV": null, "below_conduction_band_eV": null}]}}}, "agreement": "This defect has no settled list of stable charges in HSE06 or DD-RSH-CAM, so the functionals aren't compared on those, or on whether it has donor or acceptor levels. Of the levels that can be compared, (+4/+3) differs most: r²SCAN+rVV10 and HSE06 put it 37% and 13% of the way up their gaps, and differ by 24% of the gap. Levels that aren't settled in r²SCAN+rVV10, HSE06 and DD-RSH-CAM are left out of this comparison, and may differ more. These results aren't independent: the hybrids start from r²SCAN+rVV10's structures and spins, or from each other's, and try no other charge, and r²SCAN+rVV10 takes HSE06's band edges.", "formation_energy_from_the_elements_in_mid_gap": {"about": "The guest comes from its element at 0 K, and any atom that it replaces returns to its own, so no compound limits their chemical potentials. The Fermi level is in the middle of HSE06's gap, and each method has its own lowest charge there. The elements have r²SCAN's structures and magnetic orders in each method, but for weak moments and moves worth under 0.05 eV, and any change that r²SCAN found in a larger supercell is added in each. Unless it's noted otherwise, the r²SCAN and rev-vdW-DF2 values are VASP's, shifted by our DFT code's difference from it on single points in r²SCAN. The HSE06 value comes from the same code and supercells as its levels, with no dispersion forces. The rev-vdW-DF2 value comes from single points in VASP on r²SCAN's structures and spins, at each charge within 0.5 eV of the lowest in r²SCAN. HSE06's and rev-vdW-DF2's formation energies haven't been checked against measurements. The charge in mid-gap is +3 in r²SCAN+rVV10, +4 in rev-vdW-DF2.", "r²SCAN+rVV10": {"program": "VASP, shifted towards our DFT code", "charge": 3, "energy_eV": -1.77}, "HSE06": {"no_value": "It isn't settled in this method."}, "rev-vdW-DF2": {"program": "VASP, shifted towards our DFT code", "charge": 4, "energy_eV": -1.55}, "agreement": {"on_the_sign": "they agree", "spread_eV": 0.22, "spread_as_percent_of_the_mean_size": 13}}, "explaining_quantities": {"about": "These are for the first supercell, and the charges that came out stable, except those whose energy is only an estimate. Each functional relaxes from the last one's structure, and stops once it's predicted to gain under 8 meV more (16 in r²SCAN, after its first step), so distances may be a few hundredths of an Å off its own minimum, or still the last one's. One k-point can split bonds that should be equal, by as much as 6% for a soft centre in a narrow gap, and so a splitting of that size doesn't show a real distortion. A guest's move off its site may be false too. Orbitals are Kohn–Sham ones at the supercell's one k-point, which misses the band edges, and count from that functional's own valence-band top with no correction for the cell's charge, so they aren't transition levels. The nearest atoms needn't all be bonded.", "host_band_edges_on_r²SCAN+rVV10's_structure_with_the_mean_potentials_aligned": {"r²SCAN+rVV10": {"valence_band_top_eV": 0.0, "conduction_band_bottom_eV": 0.59}, "HSE06": {"valence_band_top_eV": -0.17, "conduction_band_bottom_eV": 0.64}}, "host_static_permittivity_in_r²SCAN_principal_values": [14.5, 81.7, 81.7], "r²SCAN+rVV10": {"moments_and_shares": "within VASP's atomic spheres", "by_charge": {"+4": {"nearest_atoms_Å": {"Se": [2.58, 2.59, 2.61, 2.61, 2.62, 2.62]}, "largest_move_of_a_host_atom_Å": 0.43, "the_cell's_moment_μB": 0, "highest_filled_orbital": {"eV": -0.34, "percent_on_the_guest": 2}, "lowest_empty_orbital": {"eV": 0.64, "percent_on_the_guest": 72}}, "+3": {"nearest_atoms_Å": {"Se": [2.63, 2.64, 2.65, 2.65, 2.66, 2.66]}, "largest_move_of_a_host_atom_Å": 0.41, "the_cell's_moment_μB": 1, "moment_on_the_guest_μB": 0.85, "highest_filled_orbital": {"eV": 0.28, "percent_on_the_guest": 75}, "lowest_empty_orbital": {"eV": 0.89, "percent_on_the_guest": 72}}, "+2": {"nearest_atoms_Å": {"Se": [2.68, 2.68, 2.69, 2.69, 2.7, 2.7], "Bi": [3.25, 3.26]}, "largest_move_of_a_host_atom_Å": 0.3, "the_cell's_moment_μB": 2, "moment_on_the_guest_μB": 1.33, "highest_filled_orbital": {"eV": 0.65, "percent_on_the_guest": 72}, "lowest_empty_orbital": {"eV": 1.11, "percent_on_the_guest": 3}}}}, "HSE06": {"moments_and_shares": "Hirshfeld's and Voronoi's, in our DFT code", "by_charge": {"+4": {"is_settled": false, "nearest_atoms_Å": {"Se": [2.57, 2.58, 2.59, 2.6, 2.6, 2.6]}, "largest_move_of_a_host_atom_Å": 0.41, "the_cell's_moment_μB": 0, "highest_filled_orbital": {"eV": -0.3, "percent_on_the_guest": 1}, "lowest_empty_orbital": {"eV": 1.22, "percent_on_the_guest": 51}}, "+3": {"is_settled": false, "nearest_atoms_Å": {"Se": [2.63, 2.64, 2.66, 2.66, 2.67, 2.67]}, "largest_move_of_a_host_atom_Å": 0.39, "the_cell's_moment_μB": 1, "moment_on_the_guest_μB": 0.92, "highest_filled_orbital": {"eV": -0.28, "percent_on_the_guest": 11}, "lowest_empty_orbital": {"eV": 1.36, "percent_on_the_guest": 7}}, "+2": {"is_settled": false, "nearest_atoms_Å": {"Se": [2.72, 2.72, 2.72, 2.72, 2.73, 2.73], "Bi": [3.24, 3.25]}, "largest_move_of_a_host_atom_Å": 0.28, "the_cell's_moment_μB": 2, "moment_on_the_guest_μB": 1.56, "highest_filled_orbital": {"eV": 0.33, "percent_on_the_guest": 58}, "lowest_empty_orbital": {"eV": 1.38, "percent_on_the_guest": 1}}}}, "DD-RSH-CAM": {"moments_and_shares": "Hirshfeld's and Voronoi's, in our DFT code", "by_charge": {"+3": {"is_settled": false, "nearest_atoms_Å": {"Se": [2.63, 2.64, 2.67, 2.67, 2.67, 2.68]}, "largest_move_of_a_host_atom_Å": 0.4, "the_cell's_moment_μB": 1, "moment_on_the_guest_μB": 0.94, "highest_filled_orbital": {"eV": -0.34, "percent_on_the_guest": 1}, "lowest_empty_orbital": {"eV": 1.27, "percent_on_the_guest": 5}}, "+2": {"is_settled": false, "nearest_atoms_Å": {"Se": [2.73, 2.73, 2.74, 2.74, 2.74, 2.74], "Bi": [3.26, 3.26]}, "largest_move_of_a_host_atom_Å": 0.31, "the_cell's_moment_μB": 2, "moment_on_the_guest_μB": 1.63, "highest_filled_orbital": {"eV": 0.0, "percent_on_the_guest": 49}, "lowest_empty_orbital": {"eV": 1.29, "percent_on_the_guest": 1}}}}}, "structure": {"host": {"relaxed_in": "r²SCAN+rVV10", "relaxed_by": "our DFT code", "cell": {"a": 4.145, "c": 29.28}, "sites": [["Bi", "6c", 0, 0, 0.3994], ["Se", "3a", 0, 0, 0], ["Se", "6c", 0, 0, 0.2143]], "starting_structure": "a measured one from the Crystallography Open Database"}, "defect_in_r²SCAN+rVV10": {"supercell_vectors_Å": [[-10.362, 3.589, 0.0], [-4.145, -4.786, -9.76], [-6.217, -5.982, 9.76]], "the_16_nearest_atoms_from_the_guest_by_charge_Å": {"+4": [["Se", -1.87, -1.04, -1.45], ["Se", 1.89, -1.04, -1.44], ["Se", 0.03, -2.16, 1.45], ["Se", 1.87, 1.07, 1.47], ["Se", -0.03, 2.2, -1.42], ["Se", -1.88, 1.08, 1.46], ["Bi", 0.0, 0.02, -3.37], ["Bi", 0.01, 0.02, 3.39], ["Se", -4.17, -2.35, 1.34], ["Se", 4.18, 2.39, -1.32], ["Se", 0.04, -4.82, -1.34], ["Se", -0.03, 4.85, 1.36], ["Se", 4.2, -2.44, 1.39], ["Bi", -2.18, -3.56, 2.86], ["Se", -4.2, 2.47, -1.38], ["Bi", 2.18, 3.58, -2.84]], "+3": [["Se", -1.89, -1.07, -1.48], ["Se", 1.89, 1.08, 1.49], ["Se", 1.91, -1.07, -1.49], ["Se", 0.05, -2.21, 1.46], ["Se", -1.91, 1.08, 1.5], ["Se", -0.05, 2.23, -1.45], ["Bi", -0.01, 0.02, -3.36], ["Bi", 0.01, 0.0, 3.36], ["Se", -4.17, -2.36, 1.35], ["Se", 4.17, 2.38, -1.34], ["Se", 0.03, -4.82, -1.36], ["Se", -0.03, 4.83, 1.36], ["Bi", -2.15, -3.55, 2.86], ["Bi", 2.15, 3.57, -2.86], ["Se", 4.2, -2.45, 1.39], ["Se", -4.2, 2.46, -1.39]], "+2": [["Se", -1.96, -1.1, -1.46], ["Se", 0.04, -2.26, 1.44], ["Se", 2.0, -1.09, -1.43], ["Se", -0.04, 2.28, -1.43], ["Se", -2.0, 1.11, 1.44], ["Se", 1.96, 1.13, 1.48], ["Bi", 0.0, 0.0, -3.25], ["Bi", 0.0, 0.02, 3.26], ["Se", -4.16, -2.37, 1.36], ["Se", 4.16, 2.39, -1.35], ["Se", 0.02, -4.8, -1.36], ["Se", -0.03, 4.82, 1.37], ["Se", 4.19, -2.44, 1.39], ["Bi", -2.14, -3.55, 2.9], ["Se", -4.2, 2.46, -1.38], ["Bi", 2.14, 3.57, -2.88]]}}}, "notes": {"on all the methods": ["Charges from +4 to +2 were calculated, in a supercell of 50 atoms whose images lie 11.0 Å apart. There, at one mean-value k-point, away from Γ, VASP relaxed 88 defect structures with PBEsol, and then, with r²SCAN+rVV10, the best at each charge that the defect held. A relaxation stops, often at its first step in the second functional, once it is predicted to gain under 4 meV more in the first or 8 meV in the second (16 after its first step), and that gain is counted. One that runs out of steps may have up to 50 meV left. The size correction (after Kumagai and Oba) uses a static permittivity of 15 to 82 by axis. Of the structures in PBEsol, 72 began from random places, at charges of +4, +3 and +2, and one of these came to no usable end. An earlier best structure at each such charge was also relaxed further in PBEsol, towards a tolerance of 0.2 meV. Where PBEsol left other forms near the best there, the lowest few were relaxed in r²SCAN+rVV10 too. That stage found no clearly lower state that is counted. Since the first supercell's size can decide between close structures, four more of them, at charges of +4 and +3, were relaxed in r²SCAN+rVV10 in a larger one too. No clearly lower state came of that.", "Only its likeliest places and some random ones were calculated, so a lower one may have been missed.", "A guest that takes a host atom's site, and leaves that atom between the others, can count as this defect too, but the search often misses such forms. The values aren't compared with those of the two as separate defects, which may cost less.", "Only the nearest neighbours are listed, so longer bonds may be left out.", "Every value leaves out spin–orbit coupling, which in r²SCAN+rVV10 narrows the host's gap by 0.55 eV (91%).", "The host was relaxed with its symmetry kept. On a coarser k-mesh that both codes took, VASP's gap with the supercell's PAW files differs from our DFT code's in HSE06 by +0.001 eV (+0.1%), and in DD-RSH-CAM by +0.022 eV (+3.0%).", "DD-RSH-CAM's share of exact exchange comes from the electronic permittivity in r²SCAN, and wasn't made self-consistent. Fitted to the screening in the random-phase approximation on r²SCAN's bands, its inverse range is 1.19 Å⁻¹.", "Spin–orbit coupling closes the host's gap in r²SCAN, or nearly does, and may invert its bands, so that gap's change may understate how far the edges move.", "The search can still miss a lower structure. In 91 settled defects of a random sample, twelve further random starting structures at each charge that they held lowered the least energy at some Fermi level by over 0.1 eV in 11, in r²SCAN's first supercell. The median of those falls was 0.4 eV (17% of the gap), and the largest 1.9 eV. Counting unstable charges too, 27 of 424 states fell by over 0.1 eV. This record's search had one more round than was tested there, and how often that still misses a structure wasn't measured.", "To scale any error here, 0.1 eV is 12% of this crystal's gap in HSE06. The tests and other runs of ours that the methods' notes cite mostly used earlier builds of the programs."], "on r²SCAN+rVV10": ["Aligned by the mean electrostatic potential, HSE06's valence-band top lies 0.17 eV below r²SCAN+rVV10's, and its conduction-band bottom 0.05 eV above r²SCAN+rVV10's, whose gap is 0.59 eV with the supercell's settings. Unless it is said below, a deep level stays put while those edges move, so its depth changes by that edge's shift.", "With r²SCAN+rVV10, VASP also relaxed the states that are stable or nearly so in a larger supercell, of 95 atoms whose images lie 14.3 Å apart, and corrected them likewise. That changed their energies by +0.53 eV at +4, +0.36 eV at +3, +0.40 eV at +3 with the electron trapped and +0.22 eV at +2. In that cell they and the perfect crystal were last relaxed with four k-points in place of one, which by itself changed their energies by up to 0.12 eV, except that a state with a trapped or a widely spread carrier kept one, and takes that change from a state without it. The results include those changes, while the structures and the relaxation that follows a capture are the first cell's. Any other charge takes the change of the nearest one that was repeated without a trapped carrier. Counting from the valence-band top, the first cell alone gave (+4/+3) at 0.47 eV; (+3/+2) not settled; (+2/+1) not settled; (+1/0) not settled. A still larger cell might move (+4/+3) and the formation energy by up to as much again, either way.", "The level (+2/+1) isn't given: a further electron may well be held like the one before it, but this method can't show how deeply. It isn't known whether the defect can turn negative.", "At a charge of +4, it has 6 Se at 2.58 to 2.62 Å. At a charge of +3, with one unpaired electron and 80% of the atoms' spin on one Ti, it has 6 Se at 2.63 to 2.66 Å. At a charge of +2, with two unpaired electrons and 82% of the atoms' spin on one Ti, it has 6 Se at 2.69 Å and 2 Bi at 3.26 Å.", "From its element at 0 K, whatever else that would form, it costs 2.47 eV less.", "At a charge of +4 the defect can capture an electron from the conduction-band bottom, which frees 0.51 eV. The atoms then move, by 1.8 amu^½ Å in mass-weighted distance, and give 0.11 eV to phonons, so the emission peaks at 0.40 eV. By the forces that set off that motion, the phonons' mean energy is 19 meV, and so the Huang–Rhys factor is 5.7. That makes the band 0.11 eV wide at half its height in the cold, and 0.18 eV at 300 K. The two states' parabolas cross 0.36 eV up, which is the classical barrier to capture without light. Any error in HSE06's gap passes into these energies. Stiff modes rule the phonons' mean energy, so the Huang–Rhys factor is a lower bound. This isn't the light of a transition within Ti's own d or f shells, which wasn't calculated. In our tests of an earlier version of this method in GaN, emission peaks were 0.15 to 0.9 eV too low, or 4 to 26% of its gap. This capture's relaxation rests on one k-point in the first supercell, and has no usable check on more. ", "Where Ti has a partly filled d or f shell, its levels are less sure, since r²SCAN misplaces such a shell. That near the valence-band top, and at so high a charge, (+4/+3) may not lie in the gap at all, given the error of the correction for the cell's size.", "Whether a charge more negative than +1 is stable isn't known, since that turns on an energy that this method can't give.", "These numbers aren't settled, and are only for information. With the Fermi level at the valence-band top, the formation energy came out at 1.01 eV or less at a charge of +1 and 1.81 eV or less at 0. A bound isn't a run's energy, but that of the next charge with a weakly bound carrier added.", "With the Fermi level less than 0.20 eV above the valence-band top its energy is below zero, so it would form until it had pushed the Fermi level back.", "The chemical potentials rest on energies at 0 K in r²SCAN+rVV10, by our DFT code, of the elements, the host and any competing phases, each relaxed within its symmetry and searched for lower magnetic states in small cells. Those phases were picked from lists of known and predicted crystals by earlier calculations and learned potentials' estimates, so one may have been missed. Unmeasured cells that seem to be only the host with a little of the guest weren't counted."], "on HSE06": ["Our DFT code then relaxed the perfect cell and four of the defect's structures in HSE06, on the same lattice but without dispersion forces. The perfect cell's atoms moved by up to 0.03 Å, which gained 0.04 eV, and the defect's structures were given the same moves beforehand. The valence-band top and the gap of 0.84 eV are HSE06's by our DFT code for the crystal's own cell, whose atoms were relaxed likewise, but on a k-mesh and with its symmetry kept. That widened the gap by 0.03 eV.", "At each structure's end our DFT code searched for a lower electronic state, with the net spin free. The atoms were held in that search, so it can miss a state that is lower only once they have moved. For the states that count it found none more than 0.03 eV lower.", "With r²SCAN+rVV10, VASP also relaxed the states that are stable or nearly so in a larger supercell, of 95 atoms whose images lie 14.3 Å apart, and corrected them likewise. That changed their energies by +0.53 eV at +4, +0.36 eV at +3 and +0.22 eV at +2. In that cell they and the perfect crystal were last relaxed with four k-points in place of one, which by itself changed their energies by up to 0.12 eV, except that a state with a trapped or a widely spread carrier kept one, and takes that change from a state without it. HSE06 wasn't run in that cell, and its energies at those charges are given the same changes. A still larger cell might move a level by up to as much again, either way. Any other charge takes the change of the nearest one that was repeated without a trapped carrier. Where its own electron is spread and not trapped, that state takes the change of the one without it.", "As the Fermi level rises through the gap, the defect's charge seems to go from +4 to +3, then +2, then +1, then 0. (+4/+3) lies 0.11 eV above the valence-band top and 0.73 eV below the conduction-band bottom. (+3/+2) lies 0.80 eV above the valence-band top and 0.04 eV below the conduction-band bottom. (+2/+1) isn't settled: at a charge of +1, a further electron may well be held like the one before it, but this method can't show by how much. (+1/0) isn't settled: at a charge of +1, a further electron may well be held like the one before it, but this method can't show by how much. It isn't known whether the defect can turn negative.", "Counting from the valence-band top, the study from r²SCAN+rVV10's energies, in HSE06's gap of 0.81 eV on r²SCAN's structure, has (+4/+3) at 0.30 eV; (+3/+2) at 0.71 eV; (+2/+1) not settled; (+1/0) not settled. Not all of that study's levels are settled.", "At a charge of +4, it has 6 Se at 2.57 to 2.60 Å. At a charge of +3, with one unpaired electron and 88% of the atoms' spin on one Ti, it has 6 Se at 2.63 to 2.67 Å. At a charge of +2, with two unpaired electrons and 78% of the atoms' spin on one Ti, it has 6 Se at 2.72 Å and 2 Bi at 3.25 Å.", "The defect's own relaxation in HSE06 gained 0.05 eV at +4, 0.01 eV at +3 and 0.02 eV at +2.", "Where Ti has a partly filled d or f shell, its levels are less sure, since its starting structures and spins come from semilocal functionals, and a hybrid too can misplace such a shell. That near the valence-band top, and at so high a charge, (+4/+3) may not lie in the gap at all, given the error of the correction for the cell's size."], "on DD-RSH-CAM": ["Our DFT code then relaxed the perfect cell and four of the defect's structures in DD-RSH-CAM, on the same lattice but without dispersion forces. The perfect cell's atoms moved by up to 0.01 Å, which gained 0.01 eV, and the defect's structures were given the same moves beforehand. The valence-band top and the gap of 0.75 eV are DD-RSH-CAM's by our DFT code for the crystal's own cell, whose atoms were relaxed likewise, but on a k-mesh and with its symmetry kept. That widened the gap by 0.02 eV. DD-RSH-CAM's share of exact exchange falls from 100% at short range to 6% at long range, which is the inverse of the crystal's electronic permittivity, and is half way between at 0.4 Å.", "At each structure's end our DFT code searched for a lower electronic state, with the net spin free. The atoms were held in that search, so it can miss a state that is lower only once they have moved. For the states that count it found none more than 0.03 eV lower.", "With r²SCAN+rVV10, VASP also relaxed the states that are stable or nearly so in a larger supercell, of 95 atoms whose images lie 14.3 Å apart, and corrected them likewise. That changed their energies by +0.53 eV at +4, +0.36 eV at +3 and +0.22 eV at +2. In that cell they and the perfect crystal were last relaxed with four k-points in place of one, which by itself changed their energies by up to 0.12 eV, except that a state with a trapped or a widely spread carrier kept one, and takes that change from a state without it. DD-RSH-CAM wasn't run in that cell, and its energies at those charges are given the same changes. A still larger cell might move a level by up to as much again, either way. Any other charge takes the change of the nearest one that was repeated without a trapped carrier. Where its own electron is spread and not trapped, that state takes the change of the one without it.", "As the Fermi level rises through the gap, the defect's charge seems to go from +3 to +2, then +1, then 0. (+3/+2) lies 0.67 eV above the valence-band top and 0.08 eV below the conduction-band bottom. (+2/+1) isn't settled: at a charge of +1, a further electron may well be held like the one before it, but this method can't show by how much. (+1/0) isn't settled: at a charge of +1, a further electron may well be held like the one before it, but this method can't show by how much. It isn't known whether the defect can turn negative.", "Counting from the valence-band top, the study from r²SCAN+rVV10's energies, in HSE06's gap of 0.8 eV, has (+4/+3) at 0.30 eV; (+3/+2) at 0.71 eV; (+2/+1) not settled; (+1/0) not settled. That puts (+4/+3) 0.51 eV and (+3/+2) 0.09 eV below HSE06's conduction-band bottom. Not all of that study's levels are settled.", "At a charge of +3, with one unpaired electron and 89% of the atoms' spin on one Ti, it has 6 Se at 2.63 to 2.68 Å. At a charge of +2, with two unpaired electrons and 82% of the atoms' spin on one Ti, it has 6 Se at 2.74 Å and 2 Bi at 3.26 Å.", "The defect's own relaxation in DD-RSH-CAM gained 0.03 eV at +4, 0.02 eV at +3 and 0.05 eV at +2.", "Where Ti has a partly filled d or f shell, its levels are less sure, since its starting structures and spins come from semilocal functionals, and a hybrid too can misplace such a shell."]}, "run_times": ["HSE06 single point, with a search for lower states, in our DFT code (50 atoms): 274 s on 8 vCPUs (AMD EPYC).", "HSE06 relaxation, with a search for lower states, in our DFT code, 5 runs (50 to 51 atoms): 186 to 1,542 s each on 8 vCPUs (AMD EPYC, Intel Xeon).", "HSE06 band edges of the host in our DFT code, 2 runs (5 atoms): 9 s each on 16 vCPUs (Intel Xeon).", "HSE06 relaxation of the host's own cell in our DFT code (5 atoms): 45 s on 8 vCPUs (Intel Xeon).", "DD-RSH-CAM single point, with a search for lower states, in our DFT code (50 atoms): 323 s on 8 vCPUs (AMD EPYC).", "DD-RSH-CAM relaxation, with a search for lower states, in our DFT code, 5 runs (50 to 51 atoms): 380 to 3,440 s each on 8 vCPUs (AMD EPYC, Intel Xeon).", "DD-RSH-CAM band edges of the host in our DFT code, 2 runs (5 atoms): 9 to 12 s each on 16 vCPUs (Intel Xeon).", "DD-RSH-CAM relaxation of the host's own cell in our DFT code (5 atoms): 32 s on 8 vCPUs (AMD EPYC).", "HSE06 single point of a reference in our DFT code (2 atoms): 21 s on 8 vCPUs (AMD EPYC).", "r²SCAN+rVV10 single point, with a search for lower states, in our DFT code, 4 runs (50 to 51 atoms): 154 to 602 s each on 8 vCPUs (Intel Xeon).", "r²SCAN+rVV10 single point of a reference in our DFT code (2 atoms): 7 s on 8 vCPUs (AMD EPYC).", "G₀W₀ of the host in our DFT code (5 atoms): 35 s on 16 vCPUs (AMD EPYC).", "G₀W₀ of a doped supercell in our DFT code (51 atoms): 93 s on 16 vCPUs (AMD EPYC)."]}